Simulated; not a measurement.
{"property": "hyperfine couplings of a paramagnetic defect, as ESR and ENDOR would see them", "host": "polar orthorhombic HfO₂", "formula": "HfO2", "defect": "La on a site of Hf next to N on a site of O", "symbol": "La_Hf–N_O", "charge": 1, "spin_S": "1/2", "lies_on": "site 1 of O's 2 kinds (3 Hf at a mean 2.10 Å in the crystal)", "method": "Every coupling is calculated by DFT, and not measured, in the plane-wave PAW program VASP 6.6.1 (a patched build), with the tensors as in Szász, Hornos, Marsman and Gali (Phys. Rev. B 88, 075202). Each is under its method's name: the screened hybrid HSE06; DD-PBE0, an unscreened hybrid with a share of 1/ε∞ = 0.212 of exact exchange (with ε∞ from r²SCAN in our DFT code); the meta-GGA r²SCAN; or the GGA PBEsol. With less exact exchange a trapped carrier tends to spread further. The cell has 144 sites, on r²SCAN's lattice from our DFT code, with the Γ point alone, a cutoff of 400 eV and the PAW files Hf_sv, La_GW, N and O. The starting structure and the spin came from an earlier search over sites, shapes and spins, in r²SCAN and HSE06 in our DFT code. HSE06 relaxed it at that spin, aiming at forces under 0.05 eV/Å. Each method was then made self-consistent at that one structure and spin, from HSE06's orbitals. The contact term includes VASP's perturbative term for the core's polarisation at N and O, which VASP finds with a GGA's potential in every method. It leaves out the frozen core's polarisation at Hf and La. No quadrupole coupling is given for La and Hf, as the field gradient there depends too much on the PAW file or on spin–orbit coupling. The calculation is scalar-relativistic, with no spin–orbit coupling, and so has no g shift and no orbital term. It has no vibrations either. Nuclear spins, moments and abundances are from EasySpin's table, after Stone (IAEA INDC(NDS)-0658 and 0650).", "lab_check": "For nuclei other than transition-metal guests' own, the method passed its check against 73 measured couplings of 45 centres: HSE06's median error in a coupling's size was 7%, with 65 within 30%. DD-PBE0's was 7%, r²SCAN's 10% and PBEsol's 19%. HSE06's median error in 16 measured quadrupole couplings' sizes was 8%, and 58 of 71 centres had the point group of their source's model. Signs weren't checked, and many of the measured values were read from abstracts or from others' tables. Another 8 measured centres have no finished calculation.", "known_error": "In tests in HSE06 on a few centres, the largest coupling of the atom with the most spin changed by up to 7% in a cell twice as large (5 centres, in SiC, AlN, Si₃N₄ and HfO₂), by up to 3% with a higher cutoff and finer grids (9 centres), and by under 1% when relaxed further (10). In the first two of those tests, weaker couplings changed by up to 11% and 6%. All of those were at the Γ point. For five more centres in smaller cells of InGaZnO₄, In₂O₃ and ZnO, three of them at a mean-value point, the higher cutoff and finer grids changed none by over 4%. In narrower gaps the spin reaches further, and the errors are larger: for Se⁺ in Si, in PBEsol, 512 sites on a mesh changed the nearest Si's coupling by about 20%, and a weaker one by over a factor of two. Each PAW file was tested on a few small radicals or free ions, against all-electron X2C in PySCF in the same functional, with the coupling's operator by our own code. Each isotope below has VASP's error in a for the worst test with s-like spin, and for the worst with pure p or d spin, whose a comes from polarisation alone, where there was such a test. Those errors are percentages of the all-electron HSE06 value, and a positive one lies on the side away from zero. With p or d spin, much of r²SCAN's and PBEsol's difference from HSE06 in a is this error in the core's treatment, so b and the atoms' spins compare the functionals more fairly. The field gradients weren't tested in that way. Quadrupole couplings of B, Zn, Ga, Ge and In may be somewhat off. Searching 61 defects again, with three times the random moves, found a lower state at 7 of their 183 stable charges (4%).", "definitions": "Couplings are for H = S·A·I, with the state's whole spin S, and include the sign of the isotope's magnetic moment. The isotropic part a is the contact term. The axial part b is half of the dipolar principal value of largest size, so an axial tensor has a + 2b along its axis and a − b across it. At g = 2, 28.0 MHz splits a line by 1 mT. Vzz is the electric field gradient's principal value of largest size, and η is |Vxx − Vyy|/|Vzz|. In the methods other than HSE06, b and Vzz are from the principal values whose axes lie nearest to HSE06's. An atom's spin is the net spin, in electrons, of all the space that is nearer to it than to any other atom, so a vacancy's is shared among its neighbours. The parts by angular momentum are those within its PAW sphere, which misses much of a diffuse orbital and can take in some of a neighbour's. Places are in Å from the defect's middle. They and the axes are in the Cartesian frame of the primitive cell below. A small v is a vacancy.", "notes": ["In the search for starts this host's cell held electrons even around isovalent Zr, so a weakly held electron may be partly the host's own."], "structure_in_HSE06": {"in_words": "One La lies on a 7-fold site of Hf, with 7 O at 2.31 to 2.87 Å and 1 N at 2.71 Å. One N lies 0.94 Å from a 3-fold site of O, with 1 O at 1.38 Å, 2 Hf at 2.17 Å and 1 La at 2.71 Å. Those two atoms are 2.71 Å apart. Of the host's other atoms, these have drawn together: Hf–O from 3.25 to 2.27 Å.", "atoms_as_element_x_y_z_spin": ["La 0.56 -1.16 0.43 0.00", "N -0.56 1.16 -0.43 0.74", "O -0.76 2.46 -0.82 0.15", "Hf 0.48 1.38 -2.33 -0.01", "Hf -2.35 1.11 0.81 0.00", "O -0.79 -2.45 1.77 0.00", "O 2.54 -0.25 -0.39 0.00", "O 1.33 -0.28 2.48 0.00", "O -0.97 -2.45 -0.92 0.00", "O 1.84 -2.78 -0.88 0.00", "O 1.95 -2.72 1.75 0.00", "O -0.77 2.66 1.71 0.02", "O 1.75 2.32 -0.87 0.01", "O -1.32 0.30 -2.84 0.03", "O -2.73 -0.47 -0.34 0.02", "O -1.24 0.18 2.23 0.01"]}, "spin_on_all_atoms_by_element": {"HSE06": {"Hf": 0.0, "La": 0.0, "N": 0.74, "O": 0.25}, "DD-PBE0": {"Hf": 0.01, "La": 0.0, "N": 0.73, "O": 0.26}, "r²SCAN": {"Hf": 0.0, "La": 0.0, "N": 0.72, "O": 0.27}, "PBEsol": {"Hf": 0.02, "La": 0.01, "N": 0.66, "O": 0.32}}, "isotopes": {"¹⁴N": {"I": "1", "γ/2π_MHz/T": 3.078, "Q_barn": 0.02044, "natural_abundance_percent": 99.632, "tests_on_radicals": {"with s-like spin": {"all_electron_a_in_HSE06_MHz": 127, "VASP's_error_percent": {"HSE06": 2, "r²SCAN": 13, "PBEsol": 5}}, "with pure p spin": {"all_electron_a_in_HSE06_MHz": 26.2, "VASP's_error_percent": {"HSE06": 6, "r²SCAN": 67, "PBEsol": 22}}, "VASP's_error_in_b_in_HSE06_percent": 3}}, "¹³⁹La": {"I": "7/2", "γ/2π_MHz/T": 6.061, "Q_barn": 0.2, "natural_abundance_percent": 99.91, "tests_on_radicals": {"with pure d spin": "none", "with s-like spin": {"all_electron_a_in_HSE06_MHz": 2920, "VASP's_error_percent": {"HSE06": -8, "r²SCAN": -11, "PBEsol": -17}}, "VASP's_error_in_b_in_HSE06_percent": -2}}, "¹⁷O": {"I": "5/2", "γ/2π_MHz/T": -5.774, "Q_barn": -0.0256, "natural_abundance_percent": 0.038, "tests_on_radicals": {"with s-like spin": {"all_electron_a_in_HSE06_MHz": -275, "VASP's_error_percent": {"HSE06": 3, "r²SCAN": 15, "PBEsol": 6}}, "with pure p spin": {"all_electron_a_in_HSE06_MHz": -58.8, "VASP's_error_percent": {"HSE06": 5, "r²SCAN": 69, "PBEsol": 19}}, "VASP's_error_in_b_in_HSE06_percent": 2}}, "¹⁷⁷Hf": {"I": "7/2", "γ/2π_MHz/T": 1.728, "Q_barn": 3.37, "natural_abundance_percent": 18.6, "tests_on_radicals": {"with pure d spin": "none", "with s-like spin": {"all_electron_a_in_HSE06_MHz": 511, "VASP's_error_percent": {"HSE06": 10, "r²SCAN": 10, "PBEsol": 12}}, "VASP's_error_in_b_in_HSE06_percent": -7}}}, "about_the_shells": "No symmetry was imposed on the runs. The approximate point group has those of the crystal's operations that keep the nearby atoms within 0.07 Å (0.2 Å in a flexible network, if its bonds match), and the main spins and their couplings within 15%, in HSE06 or on a mesh if one was run. Spins and tensors are averaged over it, since the supercell and its k-point often have less symmetry than the defect. Where they split like nuclei by more than that, the group found is too low. A shell is the nuclei of one element that lie about as far from the defect's middle and whose principal values match within about 5% of the largest, by symmetry or by chance. Its values are their mean, and its place, neighbours and axis are those of one of them. Only the defect's own atoms, those with the most spin and the most strongly coupled are given, and none that lies nearly as close to the defect's image in the next cell. The values are for one frozen structure, whose spin can be gathered on fewer atoms than ESR finds. A real centre that hops or tunnels between like distortions shows their average, and one on another of the host's sites may differ.", "approximate_point_group": "C1", "shells": [{"nucleus": "¹⁴N", "count": 1, "role": "the defect's own and the one with the most spin in HSE06", "place_Å": "-0.56 1.16 -0.43", "neighbours": "1 O at 1.38 Å, 2 Hf at 2.17 Å and 1 La at 2.71 Å", "spin_on_each_atom": {"HSE06": 0.741, "DD-PBE0": 0.733, "r²SCAN": 0.724, "PBEsol": 0.66}, "spin_in_its_sphere_in_HSE06": {"s": 0.02, "p": 0.502}, "isotropic_a_MHz": {"HSE06": 28.6, "DD-PBE0": 26.6, "r²SCAN": 51.2, "PBEsol": 17.7}, "core's_part_of_a_in_HSE06_MHz": -39.0, "axial_b_MHz": {"HSE06": 39.0, "DD-PBE0": 38.6, "r²SCAN": 39.1, "PBEsol": 34.2}, "principal_values_in_HSE06_MHz": [107, -11.5, -9.16], "axis_of_b_in_HSE06": "0.68 0.31 0.67", "quadrupole_coupling_eQVzz/h_MHz": {"HSE06": -6.6, "DD-PBE0": -6.57, "r²SCAN": -6.57, "PBEsol": -6.05}, "η_in_HSE06": 0.59}, {"nucleus": "¹³⁹La", "count": 1, "role": "the defect's own", "place_Å": "0.56 -1.16 0.43", "from_the_nearest_atom_with_the_most_spin_Å": 2.71, "neighbours": "7 O at 2.31 to 2.87 Å and 1 N at 2.71 Å", "spin_on_each_atom": {"HSE06": 0.003, "DD-PBE0": 0.003, "r²SCAN": 0.003, "PBEsol": 0.005}, "spin_in_its_sphere_in_HSE06": {"d": 0.001}, "isotropic_a_MHz": {"HSE06": -4.14, "DD-PBE0": -3.77, "r²SCAN": -5.92, "PBEsol": -1.21}, "axial_b_MHz": {"HSE06": 3.2, "DD-PBE0": 3.23, "r²SCAN": 3.67, "PBEsol": 3.38}, "principal_values_in_HSE06_MHz": [-8.58, -6.09, 2.26], "axis_of_b_in_HSE06": "0.20 0.92 0.34"}, {"nucleus": "¹⁷O", "count": 1, "place_Å": "-0.76 2.46 -0.82", "from_the_nearest_atom_with_the_most_spin_Å": 1.38, "neighbours": "1 N at 1.38 Å and 4 Hf at 2.23 to 2.65 Å", "spin_on_each_atom": {"HSE06": 0.149, "DD-PBE0": 0.151, "r²SCAN": 0.149, "PBEsol": 0.16}, "spin_in_its_sphere_in_HSE06": {"s": 0.002, "p": 0.114}, "isotropic_a_MHz": {"HSE06": -15.2, "DD-PBE0": -14.0, "r²SCAN": -26.1, "PBEsol": -6.65}, "core's_part_of_a_in_HSE06_MHz": 21.0, "axial_b_MHz": {"HSE06": -27.5, "DD-PBE0": -27.7, "r²SCAN": -26.4, "PBEsol": -27.4}, "principal_values_in_HSE06_MHz": [-70.3, 14.1, 10.5], "axis_of_b_in_HSE06": "0.67 0.35 0.65", "quadrupole_coupling_eQVzz/h_MHz": {"HSE06": -11.8, "DD-PBE0": -11.7, "r²SCAN": -11.8, "PBEsol": -10.8}, "η_in_HSE06": 0.47}, {"nucleus": "¹⁷O", "count": 1, "place_Å": "-1.32 0.30 -2.84", "from_the_nearest_atom_with_the_most_spin_Å": 2.66, "neighbours": "3 Hf at 2.05 to 2.16 Å", "spin_on_each_atom": {"HSE06": 0.03, "DD-PBE0": 0.031, "r²SCAN": 0.034, "PBEsol": 0.042}, "spin_in_its_sphere_in_HSE06": {"s": 0.002, "p": 0.025}, "isotropic_a_MHz": {"HSE06": -11.6, "DD-PBE0": -11.4, "r²SCAN": -13.5, "PBEsol": -10.2}, "core's_part_of_a_in_HSE06_MHz": 4.07, "axial_b_MHz": {"HSE06": -5.32, "DD-PBE0": -5.44, "r²SCAN": -6.04, "PBEsol": -6.67}, "principal_values_in_HSE06_MHz": [-22.3, -6.4, -6.24], "axis_of_b_in_HSE06": "0.16 0.24 0.96", "quadrupole_coupling_eQVzz/h_MHz": {"HSE06": 2.47, "DD-PBE0": 2.42, "r²SCAN": 2.31, "PBEsol": 2.16}, "η_in_HSE06": 0.25}, {"nucleus": "¹⁷⁷Hf", "count": 1, "place_Å": "-2.35 1.11 0.81", "from_the_nearest_atom_with_the_most_spin_Å": 2.17, "neighbours": "7 O at 1.99 to 2.65 Å and 1 N at 2.17 Å", "spin_on_each_atom": {"HSE06": -0.003, "DD-PBE0": -0.003, "r²SCAN": -0.004, "PBEsol": -0.002}, "spin_in_its_sphere_in_HSE06": {"d": -0.005}, "isotropic_a_MHz": {"HSE06": -14.1, "DD-PBE0": -13.7, "r²SCAN": -16.0, "PBEsol": -12.6}, "axial_b_MHz": {"HSE06": 0.84, "DD-PBE0": 0.85, "r²SCAN": 0.83, "PBEsol": 0.86}, "principal_values_in_HSE06_MHz": [-15.5, -14.4, -12.4], "axis_of_b_in_HSE06": "-0.11 -0.20 0.97"}, {"nucleus": "¹⁷⁷Hf", "count": 1, "place_Å": "0.48 1.38 -2.33", "from_the_nearest_atom_with_the_most_spin_Å": 2.17, "neighbours": "6 O at 1.99 to 2.23 Å and 1 N at 2.17 Å", "spin_on_each_atom": {"HSE06": -0.009, "DD-PBE0": -0.008, "r²SCAN": -0.01, "PBEsol": -0.007}, "spin_in_its_sphere_in_HSE06": {"p": -0.001, "d": -0.009}, "isotropic_a_MHz": {"HSE06": -13.9, "DD-PBE0": -13.3, "r²SCAN": -15.3, "PBEsol": -11.4}, "axial_b_MHz": {"HSE06": -0.41, "DD-PBE0": -0.4, "r²SCAN": -0.41, "PBEsol": -0.38}, "principal_values_in_HSE06_MHz": [-14.7, -13.5, -13.4], "axis_of_b_in_HSE06": "-0.11 0.75 -0.65"}, {"nucleus": "¹⁷⁷Hf", "count": 1, "place_Å": "0.76 3.67 0.50", "from_the_nearest_atom_with_the_most_spin_Å": 2.99, "neighbours": "7 O at 2.02 to 2.35 Å", "spin_on_each_atom": {"HSE06": 0.008, "DD-PBE0": 0.008, "r²SCAN": 0.009, "PBEsol": 0.011}, "spin_in_its_sphere_in_HSE06": {"p": 0.001, "d": 0.006}, "isotropic_a_MHz": {"HSE06": 11.2, "DD-PBE0": 11.5, "r²SCAN": 12.0, "PBEsol": 13.4}, "axial_b_MHz": {"HSE06": 1.66, "DD-PBE0": 1.72, "r²SCAN": 1.66, "PBEsol": 2.04}, "principal_values_in_HSE06_MHz": [14.5, 9.66, 9.41], "axis_of_b_in_HSE06": "0.60 0.35 0.72"}, {"nucleus": "¹⁷O", "count": 1, "place_Å": "-2.73 -0.47 -0.34", "from_the_nearest_atom_with_the_most_spin_Å": 2.71, "neighbours": "3 Hf at 1.99 to 2.18 Å", "spin_on_each_atom": {"HSE06": 0.019, "DD-PBE0": 0.02, "r²SCAN": 0.021, "PBEsol": 0.025}, "spin_in_its_sphere_in_HSE06": {"s": 0.001, "p": 0.016}, "isotropic_a_MHz": {"HSE06": -6.85, "DD-PBE0": -6.68, "r²SCAN": -7.91, "PBEsol": -5.8}, "core's_part_of_a_in_HSE06_MHz": 2.61, "axial_b_MHz": {"HSE06": -3.47, "DD-PBE0": -3.55, "r²SCAN": -3.89, "PBEsol": -4.15}, "principal_values_in_HSE06_MHz": [-13.8, -3.43, -3.33], "axis_of_b_in_HSE06": "0.84 0.47 -0.27", "quadrupole_coupling_eQVzz/h_MHz": {"HSE06": 1.13, "DD-PBE0": 1.1, "r²SCAN": 1.04, "PBEsol": 1.0}, "η_in_HSE06": 0.58}], "agreement_between_methods": {"about": "Each is against HSE06. The overlap is 1 − Σ|s − s′|/Σ(|s| + |s′|) over all atoms, and is 1 where their spins are the same. The counts and the mean are over the shells above that have a principal value of 5 MHz or more in HSE06, and the mean is of the changes' sizes, in the principal value whose axis lies nearest to that of HSE06's largest. DD-PBE0 has nearly HSE06's share of exact exchange in this host, so their agreement is little test.", "DD-PBE0": {"overlap_of_the_atoms'_spins": 0.99, "shells_with_the_same_sign_of_a": "8 of 8", "same_strongest_shell": true, "mean_change_in_the_largest_principal_value_percent": 2}, "r²SCAN": {"overlap_of_the_atoms'_spins": 0.98, "shells_with_the_same_sign_of_a": "8 of 8", "same_strongest_shell": true, "mean_change_in_the_largest_principal_value_percent": 15}, "PBEsol": {"overlap_of_the_atoms'_spins": 0.92, "shells_with_the_same_sign_of_a": "8 of 8", "same_strongest_shell": true, "mean_change_in_the_largest_principal_value_percent": 15}}, "host_crystal": {"space_group": "Pca2_1", "primitive_cell_Å": ["0.0000 5.0301 0.0000", "0.0000 0.0000 5.0588", "5.2461 0.0000 0.0000"], "supercell_matrix": [[-2, 1, -1], [1, -2, -1], [-1, -2, 1]], "nearest_image_Å": 12.4}, "run_times": ["a rough start in PBEsol or PBEsol+U, an HSE06 relaxation, and the couplings in HSE06 and then in the three other methods, in VASP (144 atoms): 29,706 s on 16 vCPUs (AMD EPYC)."]}